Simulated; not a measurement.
{"formula": "SrRhCuIn", "space_group": "R3m", "property": "orbital make-up of the electronic states", "method": {"name": "r²SCAN, with Löwdin's projections of the states", "program": "our DFT code", "known_error": "In our tests on 61 crystals, our DFT code and VASP agreed within 0.05 eV on a centre and 1 point on a share nine times in ten, but another choice of orbitals often changes a share by 10 to 60% of itself, and typically moves a centre by 0.1 eV, or by 0.3 for an early metal's d and 0.7 for a metal's p."}, "notes": ["Our DFT code projects the states on free atoms' orbitals, made orthogonal by Löwdin's method, and our own script averages over energy, so counts and shares are approximate.", "A shell's centre is the mean energy of the middle 80% of its filled states, over all its element's atoms, and its marks are the means around their 10% and 90% points. Its count includes its share of the bonds, so a formally empty shell has one too.", "Energies are from the Fermi level, and states are counted down to −12 eV, or −17 for In 5s and In 5p. A shell may have gaps between its marks, so its centre is a mean and needn't be a level. Weight in a distant band can pull a mark far out, and the centre too.", "Densities of states are of both spins, and are converged to about 5%, except beside narrow peaks and in dips. Those at the Fermi level are averaged over about 0.1 eV, so beside a steep edge they take in its tail.", "The rest of the states lies in shells that aren't named, such as most elements' outer s, or in no orbital, as between the atoms. Most metals' empty p shells aren't projected on, so their neighbours' counts and shares take in part of that weight.", "The empty d shell of Sr is projected on for the shares, and not for the counts.", "The d shell of Sr is wide enough to take in part of the neighbours' states, so its weight at the Fermi level can be too high.", "These states are calculated without spin–orbit coupling, which would split In 5p."], "structure": {"cell": {"a": 4.537, "c": 15.806}, "sites": [["Sr", "3a", 0, 0, 0], ["Rh", "3a", 0, 0, 0.1892], ["Cu", "3a", 0, 0, 0.8124], ["In", "3a", 0, 0, 0.5068]], "relaxed_in": "r²SCAN", "starting_structure": "a calculated one from the Alexandria database"}, "values": {"filled_shells": {"Rh 4d": {"electrons_per_atom": 8.7, "centre_eV": -1.93, "lower_mark_eV": -3.6, "upper_mark_eV": -0.9}, "Cu 3d": {"electrons_per_atom": 9.8, "centre_eV": -3.01, "lower_mark_eV": -3.6, "upper_mark_eV": -1.9}, "In 5s": {"electrons_per_atom": 1.4, "centre_eV": -6.12, "lower_mark_eV": -7.5, "upper_mark_eV": -2.3}, "In 5p": {"electrons_per_atom": 2.6, "centre_eV": -2.59, "lower_mark_eV": -4.5, "upper_mark_eV": -0.4}}, "states_at_the_fermi_level_per_eV_per_atom": 0.54, "mean_states_per_eV_per_atom_in_ranges_from_the_fermi_level": {"−1.5 to 0 eV": 0.84, "−0.3 to 0 eV": 0.55, "0 to 0.3 eV": 0.49, "0 to 1.5 eV": 0.48}, "shares_at_the_fermi_level_percent": {"In 5p": 31, "Rh 4d": 29, "Sr 4d": 17, "Cu 3d": 5, "In 5s": 2, "the rest": 16}, "states_at_the_fermi_level_per_eV_per_atom_of_its_element": {"Sr 4d": 0.37, "Rh 4d": 0.62, "Cu 3d": 0.11, "In 5s": 0.048, "In 5p": 0.66}}, "ground_state": {"method": "r²SCAN", "program": "our DFT code", "energy_above_hull_meV_per_atom": 67, "magnetic_order": "none"}, "notes_on_the_results": {"notes": ["Within 1.5 eV of the Fermi level the density of states, per eV and atom and averaged over about 0.1 eV, is highest (2.60) at −1.40 eV. It stays above half of that from −1.68 to −1.23 eV, which reaches beyond those 1.5 eV. Within 1.5 eV of the Fermi level it is lowest (0.42) at +1.25 eV."]}, "run_times": {"this_property": ["Our DFT code, r²SCAN single point with density of states, 2 runs (4 atoms, 9×9×9 k-mesh, 17×17×17 k-mesh for the density of states): 62 to 70 s each on 4 vCPUs (AMD EPYC).", "Of these, the runs added for the analysis of the shells (methods run: r²SCAN) used 4.7 vCPU-minutes.", "Of these, the runs added for the analysis of the Fermi level (methods run: r²SCAN) used 4.1 vCPU-minutes.", "A calculation may also rest on runs that weren't added for it."]}}